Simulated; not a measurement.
{"subject": "A step of wet etching: the Si–O bond of Si(CH₃)₃–OH, attacked in water by H₃PO₄, with 3 further water molecules", "context": "The cluster is a free molecule that stands for one site of a low-k organosilicate, with no lattice to hold it. The etchant is met in hot phosphoric acid. Clusters and etchants are crossed systematically, so this needn't be a workable etch, and one step's rate isn't a film's etch rate.", "cluster_smiles": "C[Si:1](C)(C)[OH:2]", "etchant_smiles": "[OH:3]P(O)(O)=O", "numbered_atoms": "1 is the centre, 2 leaves it, and 3 or an atom like it attacks. Protons on N, O, S and halogens are free to move, so the names are of the starting forms.", "total_charge": 0, "method": {"search": "A learned potential (OrbMol-v2), with a correction for the solvent that we fitted to DFT, searched at random for the complexes, intermediates and saddles, with protons passing directly or by way of the other molecules. It kept only paths on which the named etchant breaks the named bond, though a water may bind the centre too, and which leave the cluster's other bonds whole. So an attack by another of the molecules, on another bond or on a capping group may be faster. Most of that search ran on a quicker network that we taught to copy the potential, which then refined the lowest. All structures are closed shells, so no path by way of radicals, or of the solid's own electrons and holes, was searched.", "structures_and_vibrations": "B3LYP-D4 in PySCF, in a C-PCM continuum of water with SMD's radii (but at least 2 Å for metals), then converged the lowest candidates, followed each saddle downhill to both its ends by relaxations in short steps, and gave the vibrations, by differences of its forces. Its basis is def2-SVP on H to F, and def2-TZVP on heavier atoms without the main groups' f functions, with diffuse functions on N, chalcogens and halogens. Every structure, vibration and energy here is from DFT or beyond. ", "energies": "Final energies are single points by PySCF, in the def2-TZVPD basis with density fitting, in SMD's continuum of water at 25 °C, with SMD18's radii for Br and I and at least 2 Å for each metal. Elements past Kr have def2's scalar-relativistic core potentials, and there is no other relativity, no spin–orbit coupling and no counterpoise correction. The second continuum is C-PCM, with 1.2 times the van der Waals radii (1.32 Å for H, and at least 2.4 Å for metals) and no surface tensions. The values in a vacuum are on the same structures. There most ions with two or more negative charges don't bind their last electrons, which only the basis holds in. CCSD(T) is a composite estimate of its basis limit in a vacuum, with ωB97M-V's solvation energy added: Hartree–Fock in quadruple zeta, MP2's correlation extrapolated from triple and quadruple zeta (both by PySCF), and Psi4's DLPNO-CCSD(T) less its local MP2 in triple zeta, with its normal cut-offs, but for a tight one on pairs and looser ones on triples. The bases are jun-cc-pV(n+d)Z for H, B to F and Al to Cl, cc-pwCVnZ for the d block, and aug-cc-pwCVnZ less its highest diffuse shell for the heavier p block, with core potentials from Cu on. The d block's outer cores and the heavier p block's d shells are correlated, and other cores are frozen. On 14 small reactions of ours, the local approximation was 0.014 eV (0.6% of their mean size) from canonical CCSD(T) on average, and at most 0.04 eV (3%), and bound every complex a little too weakly.", "charges_and_bond_orders": "Charges, Wiberg's bond orders (both in intrinsic atomic orbitals) and frontier levels are ωB97M-V's in SMD. Atoms are numbered by their lines in that point's own structure, and angles are in degrees.", "free_energies": "A free energy adds to each method's energy the zero-point and thermal terms of a rigid rotor and harmonic oscillator, with Grimme's free-rotor entropy for soft modes, at 1 mol/L. Each state is the lowest arrangement that was found for it, with no symmetry number or entropy of conformers, so values are for one bond. Changes of conformer and of hydrogen bonds, the moves of protons away from an intermediate's centre or within the reactants' and products' complexes, and a metal's uptake of water are all taken to be fast.", "barriers_and_rates": "The barrier is the largest rise in free energy along the path, from the separate reactants, their complex, or any intermediate that is reached before that rise's top. B3LYP-D4, with estimated thermal terms, judges which minima off the path are so reached. But where such a minimum seemed deep enough to raise the barrier, and its way in lay within about 30 kJ/mol of that top, ωB97M-V at 25 °C settles it for all methods. Every method's barrier is along the path that is lowest by ωB97M-V, which needn't be its own lowest. Rates are Eyring's, with no tunnelling or recrossing. The continuum is that of pure water at 25 °C at every temperature, which is a rough stand-in for a hot or concentrated bath, and its own entropy is counted in the energy. Bringing molecules together costs a gas's entropy here, so a barrier from the separate reactants probably grows too fast with temperature, by roughly 15 kJ/mol in 100 K, and these rates give no reliable activation energy."}, "known_errors": "These calculations missed their check against measurements, in every method. On 31 measured rates of molecules in water, ωB97M-V's barriers are 13 kJ/mol (17%) off on average, which is over a hundredfold in rate. It orders 49 of 53 clearly different pairs of molecules' rates rightly, but its differences are about as far off as the measured ones are large. Against 19 etch rates of Si, Ge and their compounds, each taken as one site's barrier, it's 27 kJ/mol (30%) off, and orders only 16 of 21 clear pairs rightly, so it doesn't predict selectivities. Its 22 activation energies are 30 kJ/mol (51%) too low on average. No molecule tested an oxidation, fluoride's attack on Si, or any bond of Si or Ge but Si–O, and nothing tested HfO₂, ZrO₂, a low-k film or any III–V compound but AlN. For Si–O bonds, ωB97M-V's barriers are 13 kJ/mol (19%) too high on average for four methylsiloxanes with H₃O⁺ and OH⁻, but 30 (30%) too low against six etch rates of silica. In our own tests, three new searches in place of the one, with an earlier and less thorough way of following them up, moved 102 barriers by 4 kJ/mol (6%) on average, 13 of them by over 10, and by at most 26. Converging and vibrating the structures again in a triple-zeta basis on every atom moved 21 smaller cases' barriers by 1.2 kJ/mol (1.4%) on average, and by at most 4. The forces leave out the grid's response. Adding it, on a finer grid, moved 34 structures' free energies by 0.3 kJ/mol on average (0.4% of a typical barrier), and by at most 3.", "separate_reactants": {"about": "The zero of every level is the cluster alone at 1 mol/L, and the etchant together with its waters at 1 mol/L, each in the continuum.", "cluster": {"centre": "Si2", "centre's_charge": 1.61, "centre's_neighbours": [{"atoms": "Si2–O5", "group": "OH, which leaves", "length_ang": 1.684, "bond_order": 0.73, "charge": -0.92, "hydrogen_bonds_accepted": 0}, {"atoms": "Si2–C1", "group": "CH₃", "length_ang": 1.867, "bond_order": 0.82, "charge": -0.92, "angle_from_the_leaving_atom": 109}, {"atoms": "Si2–C3", "group": "CH₃", "length_ang": 1.862, "bond_order": 0.84, "charge": -0.91, "angle_from_the_leaving_atom": 104}, {"atoms": "Si2–C4", "group": "CH₃", "length_ang": 1.867, "bond_order": 0.82, "charge": -0.92, "angle_from_the_leaving_atom": 109}], "highest_filled_eV": -10.185, "lowest_empty_eV": 0.965}, "etchant_with_its_waters": {"molecules": "H₃PO₄ + 3 H₂O", "highest_filled_eV": -11.023, "imaginary_modes_counted_as_real_per_cm": ["14i"]}}, "mechanism": "direct: no adduct of the new group was found to lie on the path", "lowest_path_found": [{"point": "the reactants' complex", "molecules": "SiC₃H₁₀O + H₃PO₄ + 3 H₂O", "free_energy_at_25_C_kJ_per_mol": {"ωB97M-V": 23.1, "PBE0-D3(BJ)": 15.4, "r²SCAN-D4": 16.2, "LC-ωPBE-D3(BJ)": 23.0, "ωB97M-V in C-PCM": 21.7}, "energy_without_thermal_terms_by_ωB97M-V_kJ_per_mol": -40.1, "centre": "Si2", "centre's_charge": 1.59, "centre's_neighbours": [{"atoms": "Si2–O5", "group": "OH, which leaves", "length_ang": 1.696, "bond_order": 0.68, "charge": -0.84, "hydrogen_bonds_accepted": 2}, {"atoms": "Si2–C1", "group": "CH₃", "length_ang": 1.863, "bond_order": 0.83, "charge": -0.91, "angle_from_the_leaving_atom": 108}, {"atoms": "Si2–C3", "group": "CH₃", "length_ang": 1.863, "bond_order": 0.84, "charge": -0.91, "angle_from_the_leaving_atom": 108}, {"atoms": "Si2–C4", "group": "CH₃", "length_ang": 1.86, "bond_order": 0.85, "charge": -0.91, "angle_from_the_leaving_atom": 104}], "imaginary_modes_counted_as_real_per_cm": ["16i"]}, {"point": "saddle 1", "what": "Between the two ends of its descents, Si2–O10 forms and Si2–O5 breaks.", "unstable_mode_per_cm": "73i", "that_mode_mostly_changes": ["Si2–O10"], "free_energy_at_25_C_kJ_per_mol": {"ωB97M-V": 86.1, "PBE0-D3(BJ)": 92.9, "r²SCAN-D4": 94.0, "LC-ωPBE-D3(BJ)": 87.9, "ωB97M-V in C-PCM": 99.9}, "energy_without_thermal_terms_by_ωB97M-V_kJ_per_mol": 33.8, "centre": "Si2", "centre's_charge": 1.52, "centre's_neighbours": [{"atoms": "Si2–O5", "group": "OH₂, which leaves", "length_ang": 1.863, "bond_order": 0.46, "charge": -0.71, "hydrogen_bonds_accepted": 0}, {"atoms": "Si2–C1", "group": "CH₃", "length_ang": 1.867, "bond_order": 0.87, "charge": -0.88, "angle_from_the_leaving_atom": 95}, {"atoms": "Si2–C3", "group": "CH₃", "length_ang": 1.864, "bond_order": 0.87, "charge": -0.88, "angle_from_the_leaving_atom": 94}, {"atoms": "Si2–C4", "group": "CH₃", "length_ang": 1.868, "bond_order": 0.86, "charge": -0.89, "angle_from_the_leaving_atom": 99}, {"atoms": "Si2–O10", "group": "O(P)", "length_ang": 2.371, "bond_order": 0.18, "charge": -1.01, "hydrogen_bonds_accepted": 1, "angle_from_the_leaving_atom": 176}], "other_imaginary_modes_counted_as_real_per_cm": ["102i", "80i"]}, {"point": "the products' complex", "molecules": "SiC₃H₁₁PO₄ + 4 H₂O", "free_energy_at_25_C_kJ_per_mol": {"ωB97M-V": 3.4, "PBE0-D3(BJ)": -4.0, "r²SCAN-D4": -2.8, "LC-ωPBE-D3(BJ)": 0.5, "ωB97M-V in C-PCM": 1.3}, "energy_without_thermal_terms_by_ωB97M-V_kJ_per_mol": -59.3, "centre": "Si2", "centre's_charge": 1.59, "centre's_neighbours": [{"atoms": "Si2–O5", "group": "OH₂, which leaves", "length_ang": 4.656, "bond_order": 0, "charge": -0.78, "hydrogen_bonds_accepted": 1}, {"atoms": "Si2–C1", "group": "CH₃", "length_ang": 1.858, "bond_order": 0.84, "charge": -0.91}, {"atoms": "Si2–C3", "group": "CH₃", "length_ang": 1.858, "bond_order": 0.84, "charge": -0.91}, {"atoms": "Si2–C4", "group": "CH₃", "length_ang": 1.857, "bond_order": 0.85, "charge": -0.91}, {"atoms": "Si2–O10", "group": "O(P)", "length_ang": 1.706, "bond_order": 0.64, "charge": -0.96, "hydrogen_bonds_accepted": 0}]}], "barrier": {"at_25_C_kJ_per_mol": {"ωB97M-V": 86.1, "PBE0-D3(BJ)": 92.9, "r²SCAN-D4": 94.0, "LC-ωPBE-D3(BJ)": 87.9, "ωB97M-V in C-PCM": 99.9}, "range_over_the_methods_kJ_per_mol": 13.8, "that_range_as_percent_of_ωB97M-V's_barrier": 16, "by_ωB97M-V_it_runs": "from the separate reactants to saddle 1", "its_parts_by_ωB97M-V_kJ_per_mol": {"energy_in_a_vacuum": 61.7, "the_continuum": -27.9, "zero_point_energy": 6.1, "thermal_enthalpy": 4.9, "minus_T_times_entropy": 41.4}, "the_same_rise_by_the_structures'_B3LYP-D4_kJ_per_mol": 92.3}, "rates": [{"celsius": 25, "barrier_by_ωB97M-V_kJ_per_mol": 86.1, "log10_of_the_rate_per_second_with_1_mol_per_L_of_etchant": {"ωB97M-V": -2.3, "PBE0-D3(BJ)": -3.5, "r²SCAN-D4": -3.7, "LC-ωPBE-D3(BJ)": -2.6, "ωB97M-V in C-PCM": -4.7}, "log10_of_the_dilute_rate_constant_from_the_separate_reactants_by_ωB97M-V_L_per_mol_s": -2.3}, {"celsius": 80, "barrier_by_ωB97M-V_kJ_per_mol": 94.9, "log10_of_the_rate_per_second_with_1_mol_per_L_of_etchant": {"ωB97M-V": -1.2, "PBE0-D3(BJ)": -2.2, "r²SCAN-D4": -2.3, "LC-ωPBE-D3(BJ)": -1.4, "ωB97M-V in C-PCM": -3.2}}, {"celsius": 160, "barrier_by_ωB97M-V_kJ_per_mol": 107.8, "log10_of_the_rate_per_second_with_1_mol_per_L_of_etchant": {"ωB97M-V": 0.0, "PBE0-D3(BJ)": -0.9, "r²SCAN-D4": -1.0, "LC-ωPBE-D3(BJ)": -0.3, "ωB97M-V in C-PCM": -1.7}}], "net_reaction": {"about": "That bond's reaction with the neutral reagent, between separate molecules in the continuum with no explicit water, each at 1 mol/L but for water, which is pure. Against eight measured equilibria, ωB97M-V's net reactions are 28 kJ/mol (109%) too favourable for the four in which HF replaces a borate's OH, and 6 (47%) off on average for the rest.", "smiles": "C[Si](C)(C)O + O=P(O)(O)O >> C[Si](C)(C)OP(=O)(O)O + O", "free_energy_at_25_C_kJ_per_mol": {"ωB97M-V": -9.9, "PBE0-D3(BJ)": -10.8, "r²SCAN-D4": -8.0, "LC-ωPBE-D3(BJ)": -13.7, "CCSD(T)": -10.9, "ωB97M-V in C-PCM": -7.2}, "energy_without_thermal_terms_by_ωB97M-V_kJ_per_mol": -28.2}, "starts_in_the_search": 9835, "doubts": ["Some of these results are doubtful; see the notes after them."], "series": ["Si–OH, with OH or CH₃ on the centre, in which what changes is the number of CH₃ groups on the centre", "Si(CH₃)₃–OH with each etchant"], "structures_ang": {"the separate cluster": ["C 0.911 1.222 0.912", "Si -0.200 0.143 -0.131", "C 0.673 -0.459 -1.662", "C -0.860 -1.277 0.886", "O -1.486 1.062 -0.714", "H 0.367 1.624 1.784", "H 1.302 2.073 0.330", "H 1.771 0.643 1.290", "H 1.034 0.386 -2.272", "H 1.545 -1.077 -1.388", "H 0.004 -1.074 -2.286", "H -1.527 -1.919 0.288", "H -0.032 -1.901 1.262", "H -1.428 -0.909 1.757", "H -2.073 1.462 -0.056"], "the reactants' complex": ["C 2.740 0.544 -1.712", "Si 1.287 -0.590 -1.444", "C 0.347 -0.877 -3.027", "C 1.778 -2.183 -0.618", "O 0.235 0.145 -0.335", "O 0.985 0.288 2.160", "P -0.077 0.243 3.322", "O -0.979 1.532 3.204", "O -1.004 -1.009 3.075", "O 0.584 0.181 4.640", "O -2.005 -0.998 0.655", "O -2.695 1.580 1.213", "O -0.941 2.502 -0.714", "H 3.268 0.740 -0.765", "H 2.414 1.510 -2.131", "H 3.459 0.094 -2.418", "H -0.527 -1.526 -2.856", "H -0.010 0.076 -3.451", "H 0.992 -1.362 -3.779", "H 0.894 -2.809 -0.413", "H 2.291 -1.989 0.338", "H 2.462 -2.759 -1.262", "H -0.154 1.037 -0.566", "H 0.656 0.245 1.203", "H -1.647 1.569 2.448", "H -1.426 -1.080 2.160", "H -2.355 -1.789 0.218", "H -1.202 -0.713 0.150", "H -3.605 1.842 1.421", "H -2.725 0.627 0.959", "H -1.681 2.319 -0.091", "H -1.358 2.610 -1.583"], "saddle 1": ["C 1.715 0.435 -0.547", "Si 0.198 -0.162 0.362", "C -0.296 0.596 1.992", "C -1.122 -1.096 -0.573", "O 1.051 -1.612 1.165", "O -1.439 3.697 -2.175", "P -1.387 2.239 -1.875", "O -2.908 1.709 -1.971", "O -0.606 1.426 -3.028", "O -0.760 1.789 -0.582", "O 0.475 3.788 0.864", "O 2.403 -3.215 -0.400", "O -0.381 -3.138 2.738", "H 2.565 -0.253 -0.416", "H 2.014 1.425 -0.172", "H 1.509 0.536 -1.622", "H -1.077 1.359 1.877", "H 0.578 1.060 2.477", "H -0.674 -0.190 2.665", "H -2.122 -0.751 -0.266", "H -1.028 -0.937 -1.658", "H -1.062 -2.178 -0.378", "H 0.497 -2.189 1.782", "H -1.327 -3.059 2.536", "H -3.017 0.767 -1.758", "H -0.888 1.659 -3.928", "H 1.918 -3.378 -1.226", "H 0.037 3.082 0.332", "H 3.239 -2.809 -0.683", "H 1.579 -2.227 0.562", "H -0.305 -2.881 3.671", "H 0.620 4.508 0.234"], "the products' complex": ["C -0.175 2.171 1.123", "Si -1.272 1.084 0.088", "C -0.904 1.236 -1.727", "C -3.073 1.337 0.461", "O 1.262 -1.424 -2.907", "O 1.388 -1.022 -0.198", "P 0.229 -1.523 0.606", "O 0.558 -1.782 2.111", "O -0.321 -2.913 0.153", "O -0.980 -0.532 0.551", "O -0.853 -3.023 -2.356", "O 3.269 0.573 0.971", "O 1.904 0.073 3.259", "H 0.888 1.980 0.913", "H -0.353 2.003 2.197", "H -0.382 3.232 0.903", "H -1.456 0.478 -2.305", "H 0.171 1.115 -1.931", "H -1.211 2.232 -2.088", "H -3.373 2.365 0.200", "H -3.281 1.181 1.532", "H -3.699 0.640 -0.119", "H 1.027 -0.585 -3.333", "H 2.481 0.353 2.499", "H 1.069 -1.031 2.595", "H -0.576 -2.975 -0.841", "H -1.688 -2.576 -2.565", "H -0.137 -2.423 -2.696", "H 2.650 -0.014 0.473", "H 4.131 0.132 0.928", "H 1.342 0.840 3.451", "H 1.366 -1.202 -1.950"]}, "notes_on_the_results": {"doubts": ["For saddle 1: a further imaginary mode of 102i cm⁻¹ remained, though it was pushed along that mode and relaxed again."]}, "run_times": ["search by a learned potential (OrbMol-v2) plus a model of solvation (32 atoms): 878 s on 32 vCPUs (Intel Xeon).", "convergence of saddles, with the descents to their ends, by B3LYP-D4 in C-PCM water, in PySCF, 4 runs (32 atoms): 626 to 1,701 s each on 16 vCPUs (AMD EPYC).", "relaxation of the lowest candidates by B3LYP-D4 in C-PCM water, in PySCF, 2 runs (32 atoms): 531 to 832 s each on 16 vCPUs (AMD EPYC, Intel Xeon).", "vibrations by B3LYP-D4 in C-PCM water, in PySCF, 3 runs (32 atoms): 683 to 841 s each on 32 vCPUs (AMD EPYC, Intel Xeon).", "def2-TZVPD single points in PySCF, in four functionals in SMD water, and in ωB97M-V also in C-PCM and a vacuum, 4 runs (32 atoms): 679 to 808 s each on 8 vCPUs (AMD EPYC).", "search by a learned potential (OrbMol-v2) plus a model of solvation, 3 runs (15 to 20 atoms): 20 to 428 s each on 16 vCPUs (AMD EPYC, Intel Xeon).", "relaxation of the lowest candidates by B3LYP-D4 in C-PCM water, in PySCF, 4 runs (3 to 17 atoms): 17 to 276 s each on 4 vCPUs (AMD EPYC).", "vibrations by B3LYP-D4 in C-PCM water, in PySCF, 3 runs (3 to 15 atoms): 7 to 264 s each on 4 vCPUs (AMD EPYC).", "vibrations by B3LYP-D4 in C-PCM water, in PySCF, 2 runs (17 to 20 atoms): 212 to 511 s each on 16 vCPUs (AMD EPYC).", "search by a learned potential (OrbMol-v2) plus a model of solvation, 2 runs (3 to 8 atoms): 10 to 161 s each on 4 vCPUs (AMD EPYC).", "relaxation of the lowest candidates by B3LYP-D4 in C-PCM water, in PySCF (20 atoms): 252 s on 8 vCPUs (Intel Xeon).", "def2-TZVPD single points in PySCF, in four functionals in SMD water, and in ωB97M-V also in C-PCM and a vacuum, 5 runs (3 to 20 atoms): 18 to 411 s each on 4 vCPUs (AMD EPYC)."]}